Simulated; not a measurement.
{"subject": "Diffusion of Sn along the Σ9 (221)[1-10] symmetric tilt boundary of Ir (fcc)", "series": ["Solutes and the host's own atoms diffusing along the Σ9 (221)[1-10] symmetric tilt boundary of Ir (fcc), in which the moving element changes", "Diffusion of Sn along grain boundaries of Ir (fcc), in which the boundary changes", "Diffusion of Sn along the Σ9 (221)[1-10] symmetric tilt boundary of metals, in which the host changes"], "method": "Plane-wave PAW r²SCAN, at a cutoff of 570 eV, with no spin–orbit coupling, zero-point energy, tunnelling or entropy. The periodic cell has 152 sites and one defect, 9.8 Å from its images. Its size is fixed, as are the atoms at its second boundary, 12.5 Å away. The perfect crystal's cell has 108 sites, and meshes that are about as dense. A learned potential proposed the defect's forms and the hops between them, some of several atoms at once, within about 4.5 Å of the boundary. An optimiser of ours then relaxed on r²SCAN's forces the forms that might be lowest, and the forms and saddles of the lowest routes, aiming at 0.03 eV/Å, on 4 k-points and with a Gaussian smearing of 0.25 eV. Those runs had no spin. It passed by those of the host's hops that the potential, corrected by the case's DFT results, put about 0.3 eV or more under their route's top. Hops in which atoms pass from site to site in a ring round the cell were left out. Each relaxed hop was traced from end to end, in steps that move no atom by more than about 1 Å, so a short one may have no points but its ends and its top. No frequencies were calculated. Each energy is a single point on 28 k-points, with a search for lower electronic states, extrapolated from a smearing of 0.15 eV. There the program solves a few k-points and interpolates to the rest, and the search's trials take a coarser mesh. The other methods are such single points on r²SCAN's deciding structures, on 28 k-points, scaled to their own volume of Ir: PBEsol (330 eV, lengths × 0.9959) and RPBE (330 eV, lengths × 1.011). Lengths, charges and moments are r²SCAN's. A route is a chain of hops that carries Sn on without end, at least partly along the named direction, and its migration barrier is its highest point over that defect's lowest form. A guest and its vacancy or extra atom travel together, within about half the cell's width, so routes on which they part are left out. Each activation energy counts from the lowest state in its own cell, so where the boundary binds the mover it can have a higher one than the crystal and still carry more. An activation energy adds the cost of forming that defect from the lowest state of Sn in the same cell, with the host's atoms taken from or given to the perfect crystal.", "known_errors": "In random cases without a gap, a second search, twice as hard and on another potential, changed the easiest direction's value by 0.03 eV on average (2% of the mean value), and by over 0.1 eV in 4 of 32, and the other direction's by 0.02 eV on average (1% of the mean value), and by over 0.1 eV in 3 of 32. In tests, mostly of metals' grain boundaries, a new search in a cell of about twice the area changed the easiest direction's value by 0.15 eV on average (8% of the mean value), and by over 0.1 eV in 7 of 12, and the other direction's by 0.13 eV on average (6% of the mean value), and by over 0.1 eV in 3 of 11. One ordered boundary or interface at 0 K isn't a real one, which is more disordered and has many routes.", "lab_check": "This sort missed its lab check, of activation energies in metals. Differences between guests in one metal were off by 0.41 eV, or 148% of their measured size. Differences between metals' self-diffusion were off by 0.50 eV, or 54% of their measured size. Most guests' measurements are of the triple product, which includes segregation, and were compared with the route's top over the guest in the perfect crystal. The median of three of our higher-energy boundaries stood for a polycrystal. Each was taken in its easiest direction, though a real polycrystal needs the harder ones too.", "clean_boundary": {"method": "r²SCAN", "crystal": "fcc", "sigma": 9, "disorientation_deg": 38.94, "energy_J_m2": 1.286, "excess_volume_A": 0.3, "work_of_separation_J_m2": 4.45, "roomiest_hole_radius_A": 2.12, "roomiest_hole_radius_in_the_bulk_A": 1.92, "repeat_in_coincidence_cells": 1, "found_by": "A search of 1,811 trials on interatomic potentials, ranked by the learned PET-MAD, varied the grains' slide, the boundary's number of atoms and its repeat, at the crystal's composition. r²SCAN relaxed the lowest candidates, and this is the lowest of those that ended soundly, or the simplest that ties with it."}, "in_the_perfect_crystal": [{"defect": "Sn on a site", "searched": {"PET-MAD": {"starts": 5, "forms": 1}, "r²SCAN": {"forms": 1}}, "forms": [{"form": "A", "Sn": {"neighbours_A": {"Ir": [2.76, 2.76, 2.76, 2.76, 2.76, 2.76, 2.76, 2.76, 2.76, 2.76, 2.76, 2.76]}, "next_atom_beyond_those_A": 3.84, "Voronoi_volume_A3": 14.9, "from_the_nearest_Ir_site_A": 0.0, "Bader_charge_e": 1.2}, "over_the_lowest_form_eV": {"r²SCAN": 0.0}}], "lowest_form_over_the_lowest_state_of_Sn_here_eV": {"r²SCAN": 0.0, "PBEsol": 0.0, "RPBE": 0.0}}, {"defect": "Sn in place of Ir, with one Ir vacancy", "searched": {"PET-MAD": {"starts": 20, "forms": 4, "paths": 8}, "r²SCAN": {"forms": 2, "paths": 2}}, "forms": [{"form": "A", "Sn": {"neighbours_A": {"Ir": [2.68, 2.68, 2.68, 2.68, 2.76, 2.76, 2.85, 2.85, 2.85, 2.85, 2.92]}, "next_atom_beyond_those_A": 3.67, "Voronoi_volume_A3": 16.5, "from_the_nearest_Ir_site_A": 0.2, "Bader_charge_e": 1.15}, "emptiest_Ir_site_before_it_was_emptied": {"neighbours_A": {"Ir": [2.72, 2.72, 2.72, 2.72, 2.72, 2.72, 2.72, 2.72, 2.72, 2.72, 2.72, 2.72]}, "next_atom_beyond_those_A": 3.84, "Voronoi_volume_A3": 14.2}, "nearest_atom_to_that_site_now_A": 2.52, "Sn_to_that_A": 2.52, "over_the_lowest_form_eV": {"r²SCAN": 0.0}}, {"form": "B", "Sn": {"neighbours_A": {"Ir": [2.75, 2.76, 2.76, 2.76, 2.76, 2.77, 2.77, 2.77, 2.77, 2.77, 2.78, 2.78]}, "next_atom_beyond_those_A": 3.83, "Voronoi_volume_A3": 15.0, "from_the_nearest_Ir_site_A": 0.01, "Bader_charge_e": 1.18}, "emptiest_Ir_site_before_it_was_emptied": {"neighbours_A": {"Ir": [2.72, 2.72, 2.72, 2.72, 2.72, 2.72, 2.72, 2.72, 2.72, 2.72, 2.72, 2.72]}, "next_atom_beyond_those_A": 3.84, "Voronoi_volume_A3": 14.2}, "nearest_atom_to_that_site_now_A": 2.64, "Sn_to_that_A": 4.7, "over_the_lowest_form_eV": {"r²SCAN": 0.46}}], "lowest_form_over_the_lowest_state_of_Sn_here_eV": {"r²SCAN": 1.21, "PBEsol": 1.41, "RPBE": 1.12}, "main_hops": [{"hop": 1, "between_forms": ["A", "A"], "atoms_that_move_A": [["Sn", 2.32]], "Sn_at_the_top": {"neighbours_A": {"Ir": [2.5, 2.51, 2.51, 2.51]}, "next_atom_beyond_those_A": 3.02, "Voronoi_volume_A3": 18.4, "Bader_charge_e": 1.15}, "top_over_its_two_ends_eV": {"r²SCAN": [0.81, 0.81]}, "top_over_the_lowest_form_eV": {"r²SCAN": 0.81}}, {"hop": 2, "between_forms": ["A", "B"], "atoms_that_move_A": [["Ir", 2.61]], "Ir_at_the_top": {"neighbours_A": {"Ir": [2.48, 2.49, 2.49, 2.5, 2.87, 2.91, 2.94, 2.95]}, "next_atom_beyond_those_A": 3.42, "Voronoi_volume_A3": 17.7, "Bader_charge_e": 0.06}, "top_over_its_two_ends_eV": {"r²SCAN": [2.67, 2.21]}, "top_over_the_lowest_form_eV": {"r²SCAN": 2.67}}], "lowest_route_in_any_direction": {"hops_in_a_repeat": 7, "repeat_A": 2.72, "highest_hop": 2, "migration_barrier_eV": {"r²SCAN": 2.67, "PBEsol": 2.8, "RPBE": 2.5}}}, {"defect": "Sn as an interstitial, or on a site beside an interstitial Ir atom", "not_calculated": "The learned potential put this defect's forms, and any routes that it found, over 1 eV above another's."}], "at_the_boundary": [{"defect": "Sn on a site", "searched": {"PET-MAD": {"starts": 23, "forms": 7}, "r²SCAN": {"forms": 1}}, "forms": [{"form": "A", "Sn": {"height_A": 0.95, "neighbours_A": {"Ir": [2.56, 2.64, 2.64, 2.79, 2.79, 2.84, 2.84, 2.9, 2.9, 2.91, 3.18]}, "next_atom_beyond_those_A": 3.66, "Voronoi_volume_A3": 16.6, "from_the_nearest_Ir_site_A": 0.23, "Bader_charge_e": 1.14}, "over_the_lowest_form_eV": {"r²SCAN": 0.0}}], "lowest_form_over_the_lowest_state_of_Sn_here_eV": {"r²SCAN": 0.0, "PBEsol": 0.0, "RPBE": 0.0}}, {"defect": "Sn in place of Ir, with one Ir vacancy", "searched": {"PET-MAD": {"starts": 176, "forms": 191, "paths": 911}, "r²SCAN": {"forms": 11, "paths": 7, "further_tops_looked_at": 6}}, "forms": [{"form": "A", "Sn": {"height_A": 0.08, "neighbours_A": {"Ir": [2.8, 2.8, 2.83, 2.83, 2.91, 2.95, 2.95, 2.98, 2.98, 3.14, 3.15]}, "next_atom_beyond_those_A": 3.58, "Voronoi_volume_A3": 19.5, "from_the_nearest_Ir_site_A": 1.18, "Bader_charge_e": 1.09}, "emptiest_Ir_site_before_it_was_emptied": {"height_A": 0.55, "neighbours_A": {"Ir": [2.56, 2.64, 2.64, 2.65, 2.68, 2.68, 2.7, 2.7, 2.72, 2.72]}, "next_atom_beyond_those_A": 3.73, "Voronoi_volume_A3": 14.9}, "nearest_atom_to_that_site_now_A": 1.55, "Sn_to_that_A": 1.55, "over_the_lowest_form_eV": {"r²SCAN": 0.0}}, {"form": "B", "Sn": {"height_A": 1.01, "neighbours_A": {"Ir": [2.56, 2.59, 2.7, 2.72, 2.83, 2.85, 2.88, 2.95, 3.0]}, "next_atom_beyond_those_A": 3.24, "Voronoi_volume_A3": 18.3, "from_the_nearest_Ir_site_A": 0.26, "Bader_charge_e": 1.1}, "emptiest_Ir_site_before_it_was_emptied": {"height_A": 1.17, "neighbours_A": {"Ir": [2.56, 2.64, 2.64, 2.68, 2.68, 2.68, 2.72, 2.72, 2.76, 2.76]}, "next_atom_beyond_those_A": 3.37, "Voronoi_volume_A3": 15.4}, "nearest_atom_to_that_site_now_A": 2.53, "Sn_to_that_A": 2.53, "over_the_lowest_form_eV": {"r²SCAN": 0.47}}, {"form": "C", "Sn": {"height_A": 0.88, "neighbours_A": {"Ir": [2.59, 2.64, 2.66, 2.77, 2.8, 2.86, 2.89, 2.89, 2.9, 2.95, 3.12]}, "next_atom_beyond_those_A": 3.57, "Voronoi_volume_A3": 16.8, "from_the_nearest_Ir_site_A": 0.29, "Bader_charge_e": 1.16}, "emptiest_Ir_site_before_it_was_emptied": {"height_A": 1.17, "neighbours_A": {"Ir": [2.56, 2.64, 2.64, 2.68, 2.68, 2.68, 2.72, 2.72, 2.76, 2.76]}, "next_atom_beyond_those_A": 3.37, "Voronoi_volume_A3": 15.4}, "nearest_atom_to_that_site_now_A": 2.41, "Sn_to_that_A": 4.8, "over_the_lowest_form_eV": {"r²SCAN": 0.76}}, {"form": "D", "Sn": {"height_A": 0.52, "neighbours_A": {"Ir": [2.61, 2.72, 2.72, 2.73, 2.73, 2.75, 2.75, 2.75, 2.77, 2.79]}, "next_atom_beyond_those_A": 3.72, "Voronoi_volume_A3": 16.0, "from_the_nearest_Ir_site_A": 0.05, "Bader_charge_e": 1.05}, "emptiest_Ir_site_before_it_was_emptied": {"height_A": 1.17, "neighbours_A": {"Ir": [2.56, 2.64, 2.64, 2.68, 2.68, 2.68, 2.72, 2.72, 2.76, 2.76]}, "next_atom_beyond_those_A": 3.37, "Voronoi_volume_A3": 15.4}, "nearest_atom_to_that_site_now_A": 2.54, "Sn_to_that_A": 3.69, "over_the_lowest_form_eV": {"r²SCAN": 1.25}}, {"form": "E", "Sn": {"height_A": 1.05, "neighbours_A": {"Ir": [2.56, 2.59, 2.7, 2.74, 2.79, 2.83, 2.84, 2.9, 2.93, 3.04, 3.31]}, "next_atom_beyond_those_A": 3.64, "Voronoi_volume_A3": 16.8, "from_the_nearest_Ir_site_A": 0.18, "Bader_charge_e": 1.1}, "emptiest_Ir_site_before_it_was_emptied": {"height_A": 0.55, "neighbours_A": {"Ir": [2.56, 2.64, 2.64, 2.65, 2.68, 2.68, 2.7, 2.7, 2.72, 2.72]}, "next_atom_beyond_those_A": 3.73, "Voronoi_volume_A3": 14.9}, "nearest_atom_to_that_site_now_A": 1.66, "Sn_to_that_A": 3.6, "host_atoms_well_off_their_sites": 1, "over_the_lowest_form_eV": {"r²SCAN": 1.39}}], "lowest_form_over_the_lowest_state_of_Sn_here_eV": {"r²SCAN": 0.49, "PBEsol": 0.52, "RPBE": 0.4}, "main_hops": [{"hop": 1, "between_forms": ["B", "B"], "atoms_that_move_A": [["Sn", 2.34]], "Sn_at_the_top": {"height_A": 0.79, "neighbours_A": {"Ir": [2.49, 2.62, 2.64, 2.67, 2.68]}, "next_atom_beyond_those_A": 3.21, "Voronoi_volume_A3": 19.6, "Bader_charge_e": 1.1}, "top_over_its_two_ends_eV": {"r²SCAN": [0.34, 0.34]}, "top_over_the_lowest_form_eV": {"r²SCAN": 0.81}}, {"hop": 2, "between_forms": ["E", "C"], "atoms_that_move_A": [["Ir", 2.49], ["Ir", 1.16]], "Ir_at_the_top": {"height_A": 0.3, "neighbours_A": {"Ir": [2.41, 2.5, 2.55, 2.65, 2.67, 2.71]}, "next_atom_beyond_those_A": 3.07, "Voronoi_volume_A3": 17.1, "Bader_charge_e": 0.03}, "top_over_its_two_ends_eV": {"r²SCAN": [0.77, 1.39]}, "top_over_the_lowest_form_eV": {"r²SCAN": 2.15}}, {"hop": 3, "between_forms": ["D", "A"], "atoms_that_move_A": [["Ir", 2.73], ["Sn", 1.51]], "Sn_at_the_top": {"height_A": 0.5, "neighbours_A": {"Ir": [2.54, 2.64, 2.65, 2.69, 2.71, 2.73, 2.76, 2.8, 2.81, 2.86]}, "next_atom_beyond_those_A": 3.66, "Voronoi_volume_A3": 15.7, "Bader_charge_e": 1.06}, "top_over_its_two_ends_eV": {"r²SCAN": [1.22, 2.47]}, "top_over_the_lowest_form_eV": {"r²SCAN": 2.47}}, {"hop": 4, "between_forms": ["one that isn't listed", "one that isn't listed"], "atoms_that_move_A": [["Ir", 2.37]], "Ir_at_the_top": {"height_A": 0.28, "neighbours_A": {"Ir": [2.45, 2.51, 2.56, 2.71, 2.71]}, "next_atom_beyond_those_A": 3.02, "Voronoi_volume_A3": 18.3, "Bader_charge_e": -0.01}, "top_over_the_lowest_form_eV": {"r²SCAN": 2.47}}], "lowest_route_along_[1-10]": {"hops_in_a_repeat": 7, "repeat_A": {"[1-10]": 2.72, "[11-4]": 0.0}, "highest_hop": 2, "migration_barrier_eV": {"r²SCAN": 2.15, "PBEsol": 2.31, "RPBE": 2.03}}, "lowest_route_along_[11-4]": {"hops_in_a_repeat": 26, "repeat_A": {"[1-10]": 2.72, "[11-4]": 8.16}, "highest_hop": 4, "migration_barrier_eV": {"r²SCAN": 2.47, "PBEsol": 2.7, "RPBE": 2.37}}}, {"defect": "Sn as an interstitial, or on a site beside an interstitial Ir atom", "not_calculated": "The learned potential put this defect's forms, and any routes that it found, over 1 eV above another's."}], "result": {"in the perfect crystal": {"carried_in_r²SCAN_by": "Sn in place of Ir, with one Ir vacancy", "activation_energy_eV": {"r²SCAN": 3.88, "PBEsol": 4.21, "RPBE": 3.62}}, "along [1-10]": {"carried_in_r²SCAN_by": "Sn in place of Ir, with one Ir vacancy", "activation_energy_eV": {"r²SCAN": 2.64, "PBEsol": 2.83, "RPBE": 2.43}}, "along [11-4]": {"carried_in_r²SCAN_by": "Sn in place of Ir, with one Ir vacancy", "activation_energy_eV": {"r²SCAN": 2.96, "PBEsol": 3.22, "RPBE": 2.77}}, "segregation_energy_eV_negative_if_bound": {"r²SCAN": -0.61, "PBEsol": -0.68, "RPBE": -0.62}, "easiest_top_over_the_lowest_state_in_the_perfect_crystal_eV": {"r²SCAN": 2.03, "PBEsol": 2.15, "RPBE": 1.81}, "easiest_direction_less_the_perfect_crystal_eV": {"r²SCAN": -1.24, "PBEsol": -1.38, "RPBE": -1.19}, "agreement": "The methods agree on the sign. In r²SCAN, PBEsol and RPBE the activation energy is lower along the boundary. They span 0.19 eV, or 14% of the largest.", "with_the_segregation_energy_counted": {"about": "That difference plus the segregation energy is the change in the activation energy of the flux of Sn, while it's dilute and in equilibrium with the perfect crystal. A strongly bound one soon fills its sites, and then gains less.", "easiest_direction_less_the_perfect_crystal_eV": {"r²SCAN": -1.85, "PBEsol": -2.06, "RPBE": -1.81}, "agreement": "The methods agree on the sign. In r²SCAN, PBEsol and RPBE that flux has a lower activation energy along the boundary. They span 0.25 eV, or 12% of the largest."}, "log10_rates": {"about": "The common logarithm of (kT/h) exp(−E/kT), per second, with that activation energy as E. The prefactor is assumed, and entropies and correlation are left out, so it may be off by a few powers of ten.", "at_100_C": {"easiest direction": {"r²SCAN": -22.8, "PBEsol": -25.3, "RPBE": -19.9, "spread": 5.4}, "perfect crystal": {"r²SCAN": -39.5, "PBEsol": -44.0, "RPBE": -36.0, "spread": 8.0}}, "at_400_C": {"easiest direction": {"r²SCAN": -6.6, "PBEsol": -8.0, "RPBE": -5.0, "spread": 3.0}, "perfect crystal": {"r²SCAN": -15.9, "PBEsol": -18.4, "RPBE": -14.0, "spread": 4.4}}}}, "structures": {"of": "Sn in place of Ir, with one Ir vacancy, at the boundary, relaxed in r²SCAN", "cell_A": [[5.4376, 8.1564, 0.0], [-5.4376, 8.1564, 0.0], [0.0, 0.0, 24.9579]], "boundary_at_z_A": 12.48, "symbols": "Ir Ir Ir Ir Ir Ir Ir Ir Ir Ir Ir Ir Ir Ir Ir Ir Ir Ir Ir Ir Ir Ir Ir Ir Ir Ir Ir Ir Ir Ir Ir Ir Ir Ir Ir Ir Ir Ir Ir Ir Ir Ir Ir Ir Ir Ir Ir Ir Ir Ir Ir Ir Ir Ir Ir Ir Ir Ir Ir Ir Ir Ir Ir Ir Ir Ir Ir Ir Ir Ir Ir Ir Ir Ir Ir Ir Ir Ir Ir Ir Ir Ir Ir Ir Ir Ir Ir Ir Ir Ir Ir Ir Ir Ir Ir Ir Ir Ir Ir Ir Ir Ir Ir Ir Ir Ir Ir Ir Ir Ir Ir Ir Ir Ir Ir Ir Ir Ir Ir Ir Ir Ir Ir Ir Ir Ir Ir Ir Ir Ir Ir Ir Ir Ir Ir Ir Ir Ir Ir Ir Ir Ir Ir Ir Ir Ir Ir Ir Ir Ir Sn", "lowest_form_A": [[-0.68, 14.33, 0.55], [-2.04, 8.36, 1.16], [-0.68, 10.69, 1.72], [-2.04, 14.77, 23.24], [-0.68, 12.43, 23.79], [-2.04, 10.25, 24.41], [2.04, 6.18, 0.55], [0.68, 0.2, 1.16], [2.04, 2.53, 1.72], [0.68, 6.61, 23.24], [2.04, 4.28, 23.79], [0.68, 2.1, 24.41], [2.04, 14.33, 0.55], [0.68, 8.36, 1.16], [2.04, 10.69, 1.72], [0.68, 14.77, 23.24], [2.04, 12.43, 23.79], [0.68, 10.25, 24.41], [4.76, 14.33, 0.55], [3.4, 8.36, 1.16], [4.76, 10.69, 1.72], [3.4, 14.77, 23.24], [4.76, 12.43, 23.79], [3.4, 10.25, 24.41], [-2.04, 12.92, 2.41], [-0.68, 15.18, 3.06], [-2.04, 9.3, 3.69], [-0.68, 11.57, 4.33], [-2.04, 13.83, 4.98], [-0.68, 16.11, 5.61], [-2.04, 10.2, 6.26], [-0.68, 12.46, 6.9], [-2.04, 14.74, 7.51], [-0.68, 8.86, 8.18], [-2.03, 11.12, 8.83], [-0.68, 13.38, 9.48], [-2.06, 15.64, 10.09], [-0.68, 9.73, 10.76], [-2.03, 12.1, 11.38], [-2.04, 10.12, 13.02], [-2.04, 13.76, 14.13], [-0.68, 11.56, 14.87], [-2.04, 9.28, 15.53], [-0.68, 15.16, 16.11], [-2.04, 12.9, 16.77], [-0.68, 10.64, 17.44], [-2.04, 8.35, 18.07], [-0.68, 14.26, 18.71], [-2.05, 12.01, 19.34], [-0.68, 9.73, 19.97], [-2.04, 15.62, 20.65], [-0.68, 13.37, 21.26], [-2.04, 11.1, 21.89], [-0.68, 8.83, 22.55], [0.68, 4.76, 2.41], [2.04, 7.03, 3.06], [0.68, 1.15, 3.68], [2.04, 3.4, 4.31], [0.68, 5.67, 4.98], [2.04, 7.96, 5.61], [0.68, 2.05, 6.24], [2.04, 4.3, 6.88], [0.68, 6.58, 7.52], [2.04, 0.7, 8.18], [0.69, 2.95, 8.8], [2.06, 5.23, 9.45], [0.68, 7.5, 10.08], [2.05, 1.59, 10.76], [0.68, 3.89, 11.34], [2.01, 6.08, 11.92], [0.64, 1.92, 13.03], [2.03, 7.93, 13.67], [0.68, 5.59, 14.19], [2.04, 3.38, 14.87], [0.66, 1.11, 15.53], [2.05, 7.0, 16.14], [0.68, 4.74, 16.78], [2.04, 2.47, 17.45], [0.67, 0.19, 18.07], [2.04, 6.1, 18.71], [0.68, 3.86, 19.36], [2.04, 1.57, 19.98], [0.68, 7.46, 20.65], [2.04, 5.21, 21.28], [0.68, 2.94, 21.9], [2.04, 0.68, 22.55], [0.68, 12.92, 2.41], [2.04, 15.18, 3.06], [0.68, 9.3, 3.68], [2.04, 11.56, 4.31], [0.68, 13.83, 4.98], [2.04, 16.11, 5.61], [0.68, 10.2, 6.26], [2.04, 12.46, 6.88], [0.68, 14.74, 7.51], [2.04, 8.85, 8.18], [0.67, 11.12, 8.83], [2.01, 13.38, 9.44], [0.7, 15.64, 10.09], [2.03, 9.75, 10.76], [0.67, 12.09, 11.36], [2.06, 14.23, 11.92], [0.68, 10.12, 13.02], [2.05, 16.09, 13.67], [0.68, 13.76, 14.14], [2.04, 11.54, 14.87], [0.68, 9.28, 15.53], [2.02, 15.15, 16.14], [0.68, 12.9, 16.77], [2.04, 10.63, 17.45], [0.68, 8.35, 18.07], [2.03, 14.26, 18.71], [0.69, 12.01, 19.34], [2.04, 9.73, 19.98], [0.68, 15.62, 20.65], [2.04, 13.37, 21.28], [0.68, 11.1, 21.89], [2.04, 8.83, 22.55], [3.4, 12.92, 2.4], [4.76, 15.18, 3.06], [3.4, 9.3, 3.68], [4.76, 11.56, 4.31], [3.4, 13.83, 4.98], [4.76, 16.11, 5.61], [3.4, 10.21, 6.24], [4.76, 12.45, 6.88], [3.4, 14.73, 7.52], [4.76, 8.85, 8.18], [3.39, 11.11, 8.8], [4.76, 13.37, 9.44], [3.4, 15.65, 10.08], [4.76, 9.74, 10.73], [3.4, 12.04, 11.34], [4.76, 14.23, 11.93], [3.44, 10.08, 13.03], [4.76, 16.11, 13.65], [3.39, 13.74, 14.19], [4.76, 11.51, 14.88], [3.41, 9.27, 15.54], [4.76, 15.15, 16.15], [3.4, 12.9, 16.78], [4.76, 10.63, 17.45], [3.41, 8.34, 18.07], [4.76, 14.26, 18.71], [3.4, 12.02, 19.36], [4.76, 9.73, 19.98], [3.4, 15.62, 20.65], [4.76, 13.37, 21.28], [3.4, 11.09, 21.9], [4.76, 8.83, 22.55], [-0.68, 15.64, 12.56]], "top_of_the_easiest_route_A": [[-0.68, 14.33, 0.55], [-2.04, 8.36, 1.16], [-0.68, 10.69, 1.72], [-2.04, 14.77, 23.24], [-0.68, 12.43, 23.79], [-2.04, 10.25, 24.41], [2.04, 6.18, 0.55], [0.68, 0.2, 1.16], [2.04, 2.53, 1.72], [0.68, 6.61, 23.24], [2.04, 4.28, 23.79], [0.68, 2.1, 24.41], [2.04, 14.33, 0.55], [0.68, 8.36, 1.16], [2.04, 10.69, 1.72], [0.68, 14.77, 23.24], [2.04, 12.43, 23.79], [0.68, 10.25, 24.41], [4.76, 14.33, 0.55], [3.4, 8.36, 1.16], [4.76, 10.69, 1.72], [3.4, 14.77, 23.24], [4.76, 12.43, 23.79], [3.4, 10.25, 24.41], [-2.03, 12.92, 2.4], [-0.67, 15.19, 3.06], [-2.03, 9.31, 3.69], [-0.67, 11.57, 4.3], [-2.02, 13.85, 4.97], [-0.67, 16.13, 5.62], [-2.03, 10.22, 6.23], [-0.66, 12.48, 6.87], [-2.02, 14.76, 7.51], [-0.66, 8.87, 8.18], [-2.01, 11.16, 8.78], [-0.64, 13.42, 9.41], [-2.02, 15.64, 10.12], [-0.61, 9.74, 10.74], [-0.66, 14.24, 11.95], [-2.09, 9.91, 13.01], [-0.82, 15.98, 13.79], [-2.06, 13.72, 14.22], [-0.71, 11.49, 14.84], [-2.09, 9.24, 15.52], [-0.68, 15.11, 16.2], [-2.07, 12.85, 16.77], [-0.71, 10.6, 17.45], [-2.07, 8.33, 18.07], [-0.7, 14.23, 18.72], [-2.06, 12.0, 19.36], [-0.7, 9.72, 19.98], [-2.05, 15.61, 20.66], [-0.69, 13.36, 21.28], [-2.04, 11.09, 21.9], [-0.68, 8.83, 22.55], [0.68, 4.76, 2.4], [2.05, 7.03, 3.06], [0.69, 1.16, 3.7], [2.05, 3.41, 4.3], [0.69, 5.68, 4.97], [2.05, 7.98, 5.6], [0.7, 2.06, 6.24], [2.06, 4.32, 6.88], [0.69, 6.6, 7.5], [2.06, 0.72, 8.17], [0.71, 3.0, 8.8], [2.04, 5.28, 9.39], [0.7, 7.48, 10.08], [2.08, 1.63, 10.66], [1.93, 6.02, 11.94], [0.45, 3.54, 12.46], [2.01, 7.92, 13.67], [0.65, 5.58, 14.22], [2.01, 3.31, 14.84], [0.67, 1.08, 15.47], [2.01, 6.97, 16.18], [0.66, 4.71, 16.8], [2.01, 2.44, 17.44], [0.67, 0.18, 18.07], [2.02, 6.08, 18.72], [0.67, 3.84, 19.36], [2.02, 1.56, 19.98], [0.67, 7.45, 20.65], [2.03, 5.2, 21.28], [0.67, 2.93, 21.9], [2.04, 0.67, 22.55], [0.68, 12.92, 2.41], [2.04, 15.19, 3.05], [0.69, 9.31, 3.68], [2.05, 11.57, 4.31], [0.69, 13.84, 4.97], [2.06, 16.11, 5.62], [0.69, 10.22, 6.24], [2.05, 12.48, 6.89], [0.7, 14.77, 7.52], [2.06, 8.86, 8.18], [0.7, 11.13, 8.8], [2.07, 13.41, 9.46], [0.7, 15.7, 10.15], [2.07, 9.74, 10.74], [0.76, 12.05, 11.32], [2.03, 14.3, 12.02], [0.72, 10.09, 13.02], [0.94, 17.27, 12.78], [0.66, 13.75, 14.2], [2.02, 11.52, 14.89], [0.66, 9.25, 15.53], [2.02, 15.14, 16.12], [0.65, 12.87, 16.77], [2.02, 10.62, 17.46], [0.66, 8.33, 18.08], [2.02, 14.23, 18.7], [0.65, 11.99, 19.35], [2.03, 9.72, 19.98], [0.67, 15.61, 20.65], [2.03, 13.36, 21.26], [0.68, 11.09, 21.9], [2.03, 8.83, 22.56], [3.4, 12.92, 2.41], [4.76, 15.19, 3.05], [3.41, 9.31, 3.68], [4.77, 11.57, 4.31], [3.41, 13.84, 4.97], [4.78, 16.12, 5.61], [3.42, 10.22, 6.25], [4.78, 12.47, 6.88], [3.42, 14.76, 7.52], [4.77, 8.88, 8.2], [3.43, 11.14, 8.81], [4.78, 13.4, 9.42], [3.42, 15.67, 10.11], [4.82, 9.83, 10.74], [3.43, 12.07, 11.35], [4.78, 14.2, 11.94], [3.42, 10.08, 13.02], [4.77, 16.06, 13.68], [3.35, 13.8, 14.2], [4.73, 11.53, 14.87], [3.38, 9.28, 15.55], [4.72, 15.14, 16.16], [3.38, 12.88, 16.76], [4.74, 10.61, 17.45], [3.39, 8.33, 18.09], [4.74, 14.24, 18.72], [3.39, 11.99, 19.34], [4.74, 9.72, 19.99], [3.39, 15.61, 20.65], [4.75, 13.36, 21.28], [3.39, 11.09, 21.9], [4.75, 8.83, 22.55], [-2.08, 12.05, 11.52]]}, "run_times": ["search for forms and paths on the learned potential PET-MAD, 12 runs (107 to 152 atoms): 2 to 4,527 s each on 8 vCPUs (AMD EPYC, Intel Xeon).", "search for forms and paths on the learned potential PET-MAD, 2 runs (151 to 153 atoms): 3,990 to 4,243 s each on 16 vCPUs (AMD EPYC).", "force constants on the learned potential PET-MAD, from which DFT's optimiser starts, 6 runs (151 to 152 atoms): 51 to 192 s each on 8 vCPUs (AMD EPYC, Intel Xeon).", "r²SCAN relaxations of forms, paths and saddles in the DFT code, 8 runs (151 to 152 atoms): 14 to 145 s each on one H100.", "r²SCAN single point, with a search for lower electronic states, in the DFT code, 15 runs (107 to 152 atoms): 47 to 61 s each on one H100.", "PBEsol stresses of the perfect crystal, for its lattice, in the DFT code (1 atoms): 5 s on 16 vCPUs (AMD EPYC).", "PBEsol single point, with a search for lower electronic states, in the DFT code, 5 runs (151 to 152 atoms): 22 to 31 s each on one H100.", "RPBE stresses of the perfect crystal, for its lattice, in the DFT code (1 atoms): 5 s on 16 vCPUs (AMD EPYC).", "RPBE single point, with a search for lower electronic states, in the DFT code, 5 runs (151 to 152 atoms): 24 to 27 s each on one H100.", "r²SCAN single point, with a search for lower electronic states, in the DFT code, 2 runs (108 to 152 atoms): 49 to 52 s each on one H200.", "PBEsol single point, with a search for lower electronic states, in the DFT code (152 atoms): 20 s on one H200.", "RPBE single point, with a search for lower electronic states, in the DFT code (152 atoms): 25 s on one H200.", "r²SCAN relaxations of forms, paths and saddles in the DFT code, 5 runs (107 to 108 atoms): 376 to 874 s each on 8 vCPUs (AMD EPYC 9755).", "PBEsol single point, with a search for lower electronic states, in the DFT code, 4 runs (107 to 108 atoms): 214 to 252 s each on 8 vCPUs (AMD EPYC, AMD EPYC 9755).", "RPBE single point, with a search for lower electronic states, in the DFT code, 4 runs (107 to 108 atoms): 233 to 444 s each on 8 vCPUs (AMD EPYC, AMD EPYC 9755)."]}